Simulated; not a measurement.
{"formula": "CsRbMgI4", "space_group": "P2_1/m", "property": "orbital make-up of the electronic states", "method": {"name": "r²SCAN+rVV10, with Löwdin's projections of the states", "program": "our DFT code", "known_error": "In our tests on 61 crystals, our DFT code and VASP agreed within 0.05 eV on a centre and 1 point on a share nine times in ten, but another choice of orbitals often changes a share by 10 to 60% of itself, and typically moves a centre by 0.1 eV, or by 0.3 for an early metal's d and 0.7 for a metal's p."}, "notes": ["Our DFT code projects the states on free atoms' orbitals, made orthogonal by Löwdin's method, and our own script averages over energy, so counts and shares are approximate.", "A shell's centre is the mean energy of the middle 80% of its filled states, over all its element's atoms, and its marks are the means around their 10% and 90% points. Its count includes its share of the bonds, so a formally empty shell has one too.", "Energies are from the valence-band top, and states are counted down to −17 eV. A shell may have gaps between its marks, so its centre is a mean and needn't be a level. Weight in a distant band can pull a mark far out, and the centre too.", "The shares of the highest filled and the lowest empty state are means over any states that are degenerate with them. Those within 0.3 eV can differ, since a flatter band nearby can outweigh that state.", "The empty d shell of Cs isn't projected on, so the other atoms' shares take in part of that weight.", "These states are calculated without spin–orbit coupling, which would split Cs 5p, I 5p and Rb 4p.", "The remaining notes are on the crystal's structure and ground state.", "The gap of a halide in r²SCAN+rVV10 is typically 25 to 35% too narrow, by our tests.", "With spin–orbit coupling a gap in r²SCAN+rVV10 is usually too narrow, so it needn't be nearer the real one than the gap without."], "caution": "Some of these results are doubtful; see the notes after them.", "values": {"filled_shells": {"Cs 5p": {"electrons_per_atom": 6.0, "centre_eV": -7.29, "lower_mark_eV": -7.3, "upper_mark_eV": -7.3}, "Rb 4p": {"electrons_per_atom": 6.0, "centre_eV": -9.87, "lower_mark_eV": -9.9, "upper_mark_eV": -9.8}, "I 5p": {"electrons_per_atom": 5.7, "centre_eV": -1.06, "lower_mark_eV": -2.1, "upper_mark_eV": -0.4}}, "shares_within_0.3_eV_of_the_valence_band_top_percent": {"I 5p": 98, "the rest": 2}, "shares_within_0.3_eV_of_the_conduction_band_bottom_percent": {"I 5p": 6, "the rest": 94}, "shares_of_the_highest_filled_state_percent": {"I 5p": 99, "the rest": 1}, "shares_of_the_lowest_empty_state_percent": {"I 5p": 4, "the rest": 96}}, "structure": {"cell": {"a": 7.637, "b": 8.218, "c": 10.835, "beta": 110.68}, "sites": [["Cs", "2e", 0.2045, 0.25, 0.4149], ["Rb", "2e", 0.3046, 0.25, 0.9635], ["Mg", "2e", 0.6961, 0.25, 0.7902], ["I", "2e", 0.8795, 0.25, 0.0561], ["I", "2e", 0.9161, 0.25, 0.6428], ["I", "4f", 0.5377, 0.0097, 0.2691]], "relaxed_in": "r²SCAN+rVV10", "starting_structure": "a calculated one from the Alexandria database"}, "ground_state": {"method": "r²SCAN+rVV10", "program": "our DFT code", "energy_above_hull_meV_per_atom": 11, "magnetic_order": "none"}, "notes_on_the_results": {"notes": ["The highest energy at which Cs 5p holds most of the states is −7.22 eV, and the next band begins 4.20 eV above that. The highest energy at which Rb 4p holds most of the states is −9.77 eV, and the next band begins 2.40 eV above that.", "The rest of the states lies in shells that aren't named, such as most elements' outer s, or in no orbital, as between the atoms. At the conduction-band bottom it is so large that the named shells are a poor description. Most metals' empty p shells aren't projected on, so their neighbours' counts and shares take in part of that weight."]}, "run_times": {"this_property": ["Our DFT code, r²SCAN+rVV10 single point with density of states (14 atoms, 36 k-points, 336-point k-mesh for the density of states): 1.7 min on 16 vCPUs (Intel Xeon)."]}}